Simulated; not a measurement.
{"formula": "Na2UPu2Se6", "space_group": "C2/m", "property": "effective masses", "method": {"name": "r²SCAN+rVV10 without spin–orbit coupling or phonons, as the bare bands' conductivity masses, averaged over each edge's carriers at 300 K", "program": "The DFT code and BoltzTraP2 26.3.1", "known_error": "We have no test on magnets or on bands as narrow as its electrons', whose masses depend strongly on the functional, and whose real carriers often hop as small polarons."}, "notes": ["A carrier's mass is the harmonic mean over directions.", "The distance to the next band is the least at one k-point, among the states within 0.1 eV of the edge.", "A density-of-states mass is that of one band with both spins which would hold as many carriers.", "The moments are held in their order, which a real crystal may have lost at 300 K. Another order, even of nearly the same energy, can halve or double a heavy mass.", "In reality an actinide's 5f bands are much changed by spin–orbit coupling and by correlation, which are left out, so the figures for any edge that is made of them are only a rough guide.", "Coordinates of k are in the reciprocal axes of the conventional cell.", "The remaining notes are on the crystal's structure and ground state.", "A partly filled 5f shell has several states in r²SCAN, and a calculation can end in one that is up to 0.1 eV per atom above the lowest, with another gap and another ranking of the magnetic orders.", "The ground state's moments on uranium and plutonium are the spins alone, without the orbital moments that spin–orbit coupling brings. The real moments on uranium and plutonium, and their order, may be quite different, or they may vanish.", "r²SCAN puts the filled 5f levels of uranium and plutonium too high and the empty ones too low, so the real gap may be much wider than r²SCAN's.", "r²SCAN+rVV10 can choose the wrong magnetic order, or give one to a crystal that really has none."], "caution": "Some of these results are doubtful; see the notes after them.", "structure": {"cell": {"a": 7.316, "b": 12.595, "c": 7.171, "beta": 109.82}, "sites": [["Na", "4g", 0, 0.17, 0], ["U", "2c", 0, 0, 0.5], ["Pu", "4h", 0, 0.3358, 0.5], ["Se", "4i", 0.2468, 0, 0.2656], ["Se", "8j", 0.2395, 0.1634, 0.7311]], "relaxed_in": "r²SCAN+rVV10", "starting_structure": "a calculated one from the Alexandria database"}, "values": {"electron_mass_mₑ": 7.9, "electron_masses_by_direction_mₑ": {"along b": 4.7, "at 5° from a": 7.1, "at 5° from the normal to the ab plane": 37}, "electron_density_of_states_mass_mₑ": 10, "effective_density_of_conduction_states_at_300_K_per_cm3": 8.5e+20, "conduction_bottom_at": "near k = (0, 0.54, 0.5)", "distance_to_the_next_conduction_band_of_its_spin_eV": 0.0, "distance_to_the_conduction_bottom_of_the_other_spin_eV": 0.97, "hole_mass_mₑ": 1.7, "hole_masses_by_direction_mₑ": {"along a": 0.76, "along b": 2.3, "normal to the ab plane": 18}, "hole_density_of_states_mass_mₑ": 2.5, "effective_density_of_valence_states_at_300_K_per_cm3": 9.9e+19, "valence_top_at": "near k = (0.34, 0.99, −0.08)", "distance_to_the_next_valence_band_of_its_spin_eV": 0.3, "distance_to_the_valence_top_of_the_other_spin_eV": 1.52}, "ground_state": {"method": "r²SCAN+rVV10", "program": "dft", "energy_above_hull_meV_per_atom": 31, "magnetic_order": "ferromagnetic", "kind_of_order_is_decided_in_this_method": false}, "notes_on_the_results": {"notes": ["HSE06 puts the conduction bottom at zone-boundary point k = (0.5, 0.5, −0.5), so the electrons' masses may differ from these.", "HSE06 puts the valence top at Γ, so the holes' masses may differ from these.", "The gap of these bands, 0.33 eV, is well under HSE06's, 1.81, so their edges may be other states than the real ones, or have other shapes.", "The remaining notes are on the crystal's structure and ground state.", "The magnetic order is undecided, since the states that were compared may fill their orbitals differently."]}, "run_times": {"this_property": ["r²SCAN+rVV10 single point with band energies, 6 runs (11 atoms, 150 k-points, spin-polarised): from 2.5 min (bands at 288 k-points) to 4.8 min (bands at 63 k-points) on 16 vCPUs, summing to 21 min.", "BoltzTraP2, band interpolation and Boltzmann transport (11 atoms, 11 bands, 583 irreducible k-points): 8 s on 4 vCPUs (AMD EPYC).", "Together these used 5.7 vCPU-hours."]}}